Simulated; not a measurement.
{"formula": "Sc4GaS2", "space_group": "Cmcm", "property": "orbital make-up of the electronic states", "method": {"name": "r²SCAN, with Löwdin's projections of the states", "program": "our DFT code", "known_error": "In our tests on 61 crystals, our DFT code and VASP agreed within 0.05 eV on a centre and 1 point on a share nine times in ten, but another choice of orbitals often changes a share by 10 to 60% of itself, and typically moves a centre by 0.1 eV, or by 0.3 for an early metal's d and 0.7 for a metal's p."}, "notes": ["Our DFT code projects the states on free atoms' orbitals, made orthogonal by Löwdin's method, and our own script averages over energy, so counts and shares are approximate.", "A shell's centre is the mean energy of the middle 80% of its filled states, over all its element's atoms, and its marks are the means around their 10% and 90% points. Its count includes its share of the bonds, so a formally empty shell has one too.", "Energies are from the Fermi level, and states are counted down to −17 eV. A shell may have gaps between its marks, so its centre is a mean and needn't be a level. Weight in a distant band can pull a mark far out, and the centre too.", "Densities of states are of both spins, and are converged to about 5%, except beside narrow peaks and in dips. Those at the Fermi level are averaged over about 0.1 eV, so beside a steep edge they take in its tail.", "The rest of the states lies in shells that aren't named, such as most elements' outer s, or in no orbital, as between the atoms. Most metals' empty p shells aren't projected on, so their neighbours' counts and shares take in part of that weight.", "The d shell of Sc is wide enough to take in part of the neighbours' states, so its weight in the filled states and at the Fermi level can be too high."], "values": {"filled_shells": {"Sc 3d": {"electrons_per_atom": 1.9, "centre_eV": -2.28, "lower_mark_eV": -7.4, "upper_mark_eV": -0.2}, "Ga 4s": {"electrons_per_atom": 1.3, "centre_eV": -6.27, "lower_mark_eV": -7.4, "upper_mark_eV": -4.9}, "Ga 4p": {"electrons_per_atom": 2.8, "centre_eV": -1.68, "lower_mark_eV": -3.8, "upper_mark_eV": -0.9}, "S 3p": {"electrons_per_atom": 4.7, "centre_eV": -5.44, "lower_mark_eV": -6.5, "upper_mark_eV": -4.5}}, "states_at_the_fermi_level_per_eV_per_atom": 0.63, "mean_states_per_eV_per_atom_in_ranges_from_the_fermi_level": {"−1.5 to 0 eV": 0.53, "−0.3 to 0 eV": 0.62, "0 to 0.3 eV": 0.67, "0 to 1.5 eV": 0.71}, "shares_at_the_fermi_level_percent": {"Sc 3d": 84, "Ga 4p": 4, "S 3p": 2, "the rest": 9}, "states_at_the_fermi_level_per_eV_per_atom_of_its_element": {"Sc 3d": 0.93, "Ga 4s": 0.007, "Ga 4p": 0.2, "S 3p": 0.039}}, "structure": {"cell": {"a": 3.635, "b": 12.151, "c": 12.416}, "sites": [["Sc", "4a", 0, 0, 0], ["Sc", "4c", 0, 0.4347, 0.25], ["Sc", "8f", 0, 0.2701, 0.6216], ["Ga", "4c", 0, 0.1063, 0.25], ["S", "8f", 0, 0.3642, 0.0589]], "relaxed_in": "r²SCAN", "starting_structure": "a calculated one from the Alexandria database"}, "ground_state": {"method": "r²SCAN", "program": "our DFT code", "energy_above_hull_meV_per_atom": 3, "magnetic_order": "none"}, "notes_on_the_results": {"notes": ["Within 1.5 eV of the Fermi level the density of states, per eV and atom and averaged over about 0.1 eV, is highest (1.08) at +1.40 eV. Within 1.5 eV of the Fermi level it is lowest (0.23) at −1.10 eV."]}, "run_times": {"this_property": ["Our DFT code, r²SCAN single point with density of states (14 atoms, 300 k-points, 2,166-point k-mesh for the density of states): 62 s on 16 vCPUs (AMD EPYC)."]}}